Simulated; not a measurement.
{"formula": "Rb2TiO3", "space_group": "Cmce", "property": "electronic permittivity and Born charges", "method": {"name": "HSE06 perturbation theory, with the ions held, on the structure from r²SCAN", "program": "dft", "known_error": "In our tests of HSE06 on 19 crystals without moments, the electronic permittivity was typically 2% from the measured one, and at worst 35% too low."}, "notes": ["The indices and the reflectance, at normal incidence, hold well below the gap and above the vibrations, and the polarisability is by Clausius and Mossotti's relation. A single permittivity is a mean over directions, and the single index and the reflectance follow from the mean electronic permittivity. The principal indices are listed lowest first, and the birefringence is their spread.", "Tensors have x along a and y in the plane of a and b, and a Born tensor is that of the atom at its site's listed position, with a row for each direction of the field. An element's sites are numbered in the structure's order.", "The structure's stability wasn't tested in HSE06.", "The remaining notes are on the crystal's structure and ground state.", "A real form can lie above another if it is made at high pressure or temperature. DFT can also misrank two forms, as r²SCAN puts rutile above anatase, and hcp Co above bcc.", "In a wide-gap oxide of Ti, V, Nb, Ta, Mo or W, the gap in r²SCAN is typically 0 to 15% below the measured edge of absorption, by our tests."], "structure": {"cell": {"a": 6.008, "b": 11.936, "c": 13.338}, "sites": [["Rb", "8f", 0, 0.0578, 0.1368], ["Rb", "8f", 0, 0.131, 0.5738], ["Ti", "8f", 0, 0.2456, 0.33], ["O", "8e", 0.25, 0.2775, 0.25], ["O", "8f", 0, 0.1018, 0.362], ["O", "8f", 0, 0.1684, 0.9378]], "relaxed_in": "r²SCAN", "starting_structure": "a calculated one from the Materials Project"}, "values": {"electronic_permittivity": 2.75, "refractive_index": 1.66, "principal_refractive_indices": [1.65, 1.657, 1.671], "birefringence": 0.021, "reflectance_below_the_gap": 0.061, "electronic_polarisability_Å3_per_formula_unit": 10.5, "electronic_permittivity_tensor": [[2.75, 0, 0], [0, 2.72, 0], [0, 0, 2.79]], "born_charges_e": [{"site": "Rb1", "mean": 1.24, "tensor": [[1.21, 0, 0], [0, 1.3, 0.1], [0, -0.03, 1.21]]}, {"site": "Rb2", "mean": 1.21, "tensor": [[1.15, 0, 0], [0, 1.16, -0.12], [0, -0.08, 1.33]]}, {"site": "Ti", "mean": 3.46, "tensor": [[3.7, 0, 0], [0, 3.16, 0.36], [0, 0, 3.52]]}, {"site": "O1", "mean": -2.17, "tensor": [[-3.39, 0, 1.56], [0, -0.93, 0], [1.46, 0, -2.18]]}, {"site": "O2", "mean": -1.82, "tensor": [[-1.31, 0, 0], [0, -2.73, 0.44], [0, 0.48, -1.4]]}, {"site": "O3", "mean": -1.93, "tensor": [[-1.35, 0, 0], [0, -1.96, 0.9], [0, 0.87, -2.48]]}]}, "ground_state": {"method": "r²SCAN", "program": "dft", "energy_above_hull_meV_per_atom": 6, "magnetic_order": "none"}, "notes_on_the_results": {"notes": ["The remaining notes are on the crystal's structure and ground state.", "The crystal lies 6 meV per atom above another structure of this formula, one built by analogy with a form of K₂TiO₃, in space group Cmcm."]}, "run_times": {"this_property": ["HSE06 single point (24 atoms, 12 k-points): 24 s on 16 vCPUs (AMD EPYC).", "HSE06 DFPT permittivity and Born charges with their ground state (24 atoms, 12 k-points, further k-points of its own for the field's response): 67 s on 32 vCPUs (AMD EPYC).", "Together these used 42 vCPU-minutes."]}}